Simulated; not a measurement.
{"step": "CO2* → CO* + O*", "covered_by": "CO*, 10 in the cell, or 8.6 a nm²", "face": "NiSi(111)", "about": "Part of a network of reactions for the thermal atomic layer deposition of NiSi on itself. The slab was cut from the crystal at rev-vdW-DF2's lattice (a = 5.156, b = 3.364, c = 5.600 Å), and is 8.2 Å thick, with its lowest 57% of atoms held and Ni and Si outermost. In rev-vdW-DF2 it had the lowest surface energy, by only 1 to 3%, of 39 endings of 9 low-index faces that aren't polar, each in its smallest cell, at chemical potentials midway between those of the film's equilibria with its two neighbouring solids. In rev-vdW-DF2's tests of this slab with Cl, CO and an adatom, a finer k-mesh than the energies' moved an energy of adsorption by up to 0.01 eV (0.8%), a wider cell (where the site was the same) by 0.009 eV (0.7%), and more held layers by 0.03 eV (2.3%), where the percentages are of those energies' mean size.", "method": "Plane-wave PAW DFT in our DFT code. rev-vdW-DF2 made the structures and vibrations, from starts that learned potentials proposed, and r²SCAN+rVV10, optB88-vdW and RPBE are single points on those structures. optB88-vdW is close kin to rev-vdW-DF2, so their agreement shows little. RPBE has no dispersion, so it binds large fragments too weakly, to the slab and to each other. A star marks what is adsorbed. Energies are electronic, with no zero-point energy unless they say so. PET-MAD ran with D3 dispersion. The slab is Ni42Si48, with its lowest 51 atoms held, in a cell of 1.16 nm² by 25 Å, with a dipole correction. Its k-mesh is 2×2 shifted for structures and 3×3 shifted for energies, which are extrapolated from a Gaussian smearing of 0.2 eV. Each energy had a search for lower electronic states. rev-vdW-DF2's also tested for a magnet, and the other methods have spin only where it found one. In a bond or a structure the slab's atoms are marked (s) and the layer's (l), and z is from the slab's highest atom under the layer alone. Atoms count as bonded within 1.22 times the sum of their covalent radii plus 0.1 Å, and hollows of different stacking aren't told apart. Wavenumbers are with the slab held still, so by the reduced mass the stretch of a bond to one of its atoms is too low, by up to about half where that atom is much the lighter. The layer is held still too, so the stretch of a heavy atom's bond to one of its light atoms can be several times too low. The layer's copies are spectators, and whatever the equation names is added to them. Every structure has that same count, which stay whole on the slab but are arranged anew, and its energy is taken against the layer alone, as its own search arranged it, which needn't be the lowest way. What is added can squeeze the spectators into the rest of a small cell, which can cost more than on a wide face at this coverage. Only a metal atom that is added, bare or in a complex, may bond to spectators, and not if one of its ligands is their like. Any other bond to one counts as another species, and so as another step. Whether such a layer would form, or last at a process's temperature, isn't tested here. Each reactant and product is at its lowest found, in a cell of its own with the whole layer.", "the_layer_alone_in_rev-vdW-DF2": {"copies_by_their_bonds": {"C to 1 Ni": 6, "C to 2 Si": 2, "C to 1 Ni and 3 Si; O to 1 Si": 2}, "it_rebuilds_the_face": "It moves atoms of the slab by up to about 0.8 Å."}, "search": "The learned potential PET-MAD began 18 scans and 40 guesses with the bonds half made, tried tops in 80 further arrangements of the spectators, and refined the lowest. DFT tried 3 of its lowest paths, and a lower one may exist. Moves between sites, of the spectators too, are taken to be faster than the step.", "known_errors": ["Against 15 barriers of small molecules on Ru, Rh, Ir and NiAl, derived from measurements (three are those of functionals that match molecular beams, one of them RPBE), the mean absolute error was 0.41 eV (46% of the mean size) in rev-vdW-DF2, 0.50 (55%) in r²SCAN+rVV10, 0.35 (39%) in optB88-vdW and 0.16 (18%) in RPBE. On average rev-vdW-DF2 put the 7 from the gas 0.56 eV (77%) too low, the 5 splittings on the surface 0.29 eV (31%) too low and the 3 recombinations 0.28 eV (22%) too high. In rev-vdW-DF2, 29 differences between them of over 0.2 eV (0.87 on average) were 58% off, and 86% had the right sign. So rev-vdW-DF2 missed our pass mark (0.2 eV and 25%, with differences under 50% off and 85% right in sign). RPBE met it. Trends between faces are barely tested. No measured case had a halogen, a precursor or a large ligand, or was on Mo or a silicide.", "That check is of clean faces. Among spectators only two values were checked, water's binding among O on Ru and CO's barrier to burning among O on Rh (with 0.44 of a layer, against the measured 0.5), and the mean absolute error was 0.18 eV (20% of the mean size) in rev-vdW-DF2, 0.33 (37%) in r²SCAN+rVV10, 0.18 (21%) in optB88-vdW and 0.27 (30%) in RPBE. These are too few for a pass.", "A lower arrangement may exist. A fragment that is no step's reactant has seldom had such a start.", "Of 161 random states and tops on covered faces, a search twice as long from another seed found one lower by over 0.1 eV for 29 (18%), by 1.12 eV at most, and only a higher one for 25. It found one for 1 of the 2 that had none.", "In 14 random cases with no spin in the narrower cells, VASP's r²SCAN+rVV10 gave the saddles' heights over their two ends within 0.008 eV of this program's on average (1.0% of their mean size), and 0.04 eV at worst."], "outcome": "The top is a saddle that was converged on DFT's forces, with a negative curvature along its mode. DFT relaxations from its two sides gave the structures before and after it. Those could stop at 0.05 eV/Å, so either may be a shelf and no true minimum.", "top_above_the_reactants_eV": {"covered": {"rev-vdW-DF2": 0.38, "r²SCAN+rVV10": 0.49, "optB88-vdW": 0.34, "RPBE": 0.45, "range": "0.15 eV, 36% of their mean size (0.15 eV without RPBE)"}, "clean": {"rev-vdW-DF2": 0.54, "r²SCAN+rVV10": 0.59, "optB88-vdW": 0.53, "RPBE": 0.55}}, "top_above_the_free_molecule_eV": {"covered": {"rev-vdW-DF2": 0.01, "r²SCAN+rVV10": -0.01, "optB88-vdW": -0.07, "RPBE": 0.98, "range": "1.05 eV, 393% of their mean size (0.08 eV without RPBE)", "signs": "differ, but only by RPBE's"}, "clean": {"rev-vdW-DF2": -0.35, "r²SCAN+rVV10": -0.48, "optB88-vdW": -0.41, "RPBE": 0.25}}, "top_above_the_products_eV": {"covered": {"rev-vdW-DF2": 0.76, "r²SCAN+rVV10": 0.9, "optB88-vdW": 0.72, "RPBE": 0.76, "range": "0.18 eV, 23% of their mean size (0.18 eV without RPBE)"}, "clean": {"rev-vdW-DF2": 1.18, "r²SCAN+rVV10": 1.26, "optB88-vdW": 1.2, "RPBE": 1.13}}, "reaction_energy_eV": {"covered": {"rev-vdW-DF2": -0.37, "r²SCAN+rVV10": -0.41, "optB88-vdW": -0.38, "RPBE": -0.31, "range": "0.10 eV, 27% of their mean size (0.04 eV without RPBE)", "signs": "agree"}, "clean": {"rev-vdW-DF2": -0.64, "r²SCAN+rVV10": -0.68, "optB88-vdW": -0.67, "RPBE": -0.59}}, "rise_of_the_top_from_the_clean_face_eV": {"rev-vdW-DF2": 0.36, "r²SCAN+rVV10": 0.47, "optB88-vdW": 0.35, "RPBE": 0.74, "range": "0.39 eV, 81% of their mean size (0.12 eV without RPBE)", "signs": "agree"}, "rates": {"about": "By transition-state theory, at kT/h over the highest in free energy of the top and the two sides, with no tunnelling, diffusion or count of equivalent paths. Where two fragments meet, a constant is per site, and is to be multiplied by both coverages. The adsorbate's atoms vibrate harmonically on a rigid slab, with imaginary modes and those under 50 cm⁻¹ raised to that, which understates the entropy of what is loosely bound. They leave out the layer's own vibrations and the entropy of its arrangements.", "°C": [200, 300, 400], "forward": {"rev-vdW-DF2_zero_point_change_to_the_top_eV": -0.04, "rev-vdW-DF2_prefactor_over_the_top_at_300_°C_per_s": "6.3e+12", "log10_rate_constant_per_s": {"rev-vdW-DF2": [9.1, 9.8, 10.3], "r²SCAN+rVV10": [8.0, 8.8, 9.5], "optB88-vdW": [9.6, 10.2, 10.6], "RPBE": [8.4, 9.2, 9.8], "range": [1.6, 1.4, 1.1], "range_without_RPBE": [1.6, 1.4, 1.1]}}, "backward": {"rev-vdW-DF2_zero_point_change_to_the_top_eV": -0.01, "rev-vdW-DF2_prefactor_over_the_top_at_300_°C_per_s": "3.4e+12", "log10_rate_constant_per_s": {"rev-vdW-DF2": [4.6, 6.0, 7.0], "r²SCAN+rVV10": [3.0, 4.7, 5.9], "optB88-vdW": [5.0, 6.3, 7.3], "RPBE": [4.5, 6.0, 7.0], "range": [2.0, 1.6, 1.4], "range_without_RPBE": [2.0, 1.6, 1.4]}}, "from_the_gas": {"about": "Of an ideal gas that is trapped at every collision, and then either leaves or takes this step, on 15 sites a nm². It assumes a free way to where the path begins, which may be a ready hole in the layer, so the real chance may be orders of magnitude lower.", "collisions_per_site_and_s_at_10_Pa": [12000.0, 11000.0, 10000.0], "log10_chance_per_collision_if_the_way_in_is_free": {"rev-vdW-DF2": [-3.7, -3.7, -3.6], "r²SCAN+rVV10": [-3.6, -3.5, -3.5], "optB88-vdW": [-2.9, -3.0, -3.0], "RPBE": [-14.1, -12.2, -10.9], "range": [11.2, 9.2, 7.9], "range_without_RPBE": [0.8, 0.7, 0.6]}}}, "in_rev-vdW-DF2": {"apart": {"CO2*": "O to 1 Si; C to 1 Si", "CO*": "C to 2 Si", "O*": "O to 2 Si"}, "along_the_path": {"before": {"eV_against_the_top_on_the_structures_mesh": -0.31, "parting_O1–C2_Å": 1.4, "bonded": "O to 1 Si; C to 1 Si"}, "top": {"eV_against_the_top_on_the_structures_mesh": 0.0, "parting_O1–C2_Å": 1.61, "bonded": "O to 2 Si; C to 1 Si"}, "after": {"eV_against_the_top_on_the_structures_mesh": -0.34, "parting_O1–C2_Å": 2.42, "bonded": "O to 2 Si; C to 1 Si"}}, "at_the_top": {"bonds_to_the_slab_Å": {"O1–Si(s)": [1.71, 2.12], "C2–Si(s)": [1.93]}, "own_bonds_Å": {"O1–C2": 1.61, "C2–O3": 1.18}, "bader_charge_e": -1.68, "bader_charges_e": {"O1": -1.31, "C2": 0.72, "O3": -1.08}, "work_function_eV": {"the_layer_alone": 5.61, "with_it": 5.83}, "wavenumbers_cm-1": "183i 143 205 264 346 473 556 706 1800", "to_the_nearest_spectators_Å": ["C2–C(l) 2.62", "O1–C(l) 2.73", "C2–C(l) 3.05"], "structure_Å": "O1 0.00 0.00 0.62; C2 -1.07 -1.13 1.02; O3 -1.08 -1.43 2.17; Si(s) -0.49 1.78 -0.40; Si(s) 1.07 -0.54 -0.59; Si(s) -1.93 -1.55 -0.65; C(l) -2.78 0.85 1.17; C(l) 0.79 2.56 1.13; C(l) -1.06 -4.18 1.11"}}, "notes": ["In RPBE the reactant lies above the free molecule at this structure, so barriers and rates from that state mean little there."], "doubts": ["The barrier to getting through the layer from the gas has no estimate here, and may be what limits this step."], "notes_on_the_results": {"doubts": ["O*, with the layer, moves an atom of the slab by about 1.28 Å, so it doesn't simply lie on the face as that was cut."]}, "run_times": ["a search for a fragment's layers with the learned potential PET-MAD (132 atoms): 4,384 s on 16 vCPUs (AMD EPYC).", "anneals by molecular dynamics, and relaxations with a learned potential, and not DFT (110 atoms): 133 s on one shared H100.", "relaxations with a learned potential, and not DFT (110 atoms): 2 s on one shared H100.", "rev-vdW-DF2 relaxation of a slab in our DFT code, 5 runs (110 atoms): 96 to 243 s each on 16 vCPUs (AMD EPYC).", "rev-vdW-DF2 single point on a slab in our DFT code, with a search for lower electronic states, 3 runs (110 to 113 atoms): 34 to 464 s each on 16 vCPUs (AMD EPYC, Intel Xeon).", "a search for a fragment's poses with the learned potential PET-MAD (93 atoms): 633 s on 16 vCPUs (AMD EPYC).", "a search for a step's saddles with the learned potential PET-MAD, 2 runs (93 to 113 atoms): 991 to 2,414 s each on 16 vCPUs (AMD EPYC, Intel Xeon).", "a search for a fragment's poses among spectators with the learned potential PET-MAD (113 atoms): 664 s on 16 vCPUs (Intel Xeon).", "rev-vdW-DF2 search for a saddle and its ends in our DFT code, with the learned potential PET-MAD choosing the steps (113 atoms): 1,791 s on 16 vCPUs (Intel Xeon).", "r²SCAN+rVV10 single point on a slab in our DFT code, with a search for lower electronic states, 2 runs (110 to 113 atoms): 142 to 182 s each on 16 vCPUs (AMD EPYC).", "optB88-vdW single point on a slab in our DFT code, with a search for lower electronic states, 2 runs (110 to 113 atoms): 71 to 83 s each on 16 vCPUs (AMD EPYC).", "RPBE single point on a slab in our DFT code, with a search for lower electronic states, 2 runs (110 to 113 atoms): 45 to 116 s each on 16 vCPUs (AMD EPYC, Intel Xeon).", "rev-vdW-DF2 force constants of an adsorbate by finite differences in our DFT code (113 atoms): 407 s on 16 vCPUs (Intel Xeon)."]}